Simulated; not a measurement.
{"formula": "CaAl2C2", "space_group": "P-3m1", "property": "spin–orbit splittings at the band edges", "method": {"name": "r²SCAN with spin–orbit coupling", "program": "dft", "known_error": "In our tests on 11 semiconductors with no atom heavier than tellurium, r²SCAN's split-off energies were typically 5% under the measured ones (in Carrier and Wei, arXiv:cond-mat/0403409), while its gaps are usually too narrow, and its spin splittings have had only one test against measurement (Sakano et al., arXiv:1205.3005)."}, "notes": ["The bands, and so the gap, were made self-consistent with spin–orbit coupling, with no atom moved.", "The crystal has an inversion, which with time reversal keeps every level twofold, so no band's spins are split.", "The remaining notes are on the crystal's structure and ground state.", "The gap in r²SCAN is typically 20 to 30% too narrow, by our tests."], "structure": {"cell": {"a": 3.461, "c": 6.248}, "sites": [["Ca", "1a", 0, 0, 0], ["Al", "2d", "1/3", "2/3", 0.3651], ["C", "2d", "1/3", "2/3", 0.7108]], "relaxed_in": "r²SCAN", "starting_structure": "a calculated one from the Open Quantum Materials Database"}, "values": {"r²SCAN_gap_without_the_coupling_eV": 1.12, "r²SCAN_gap_with_the_coupling_eV": 1.12, "valence_top_at": "Γ", "conduction_bottom_at": "M", "valence_spin_splitting_meV": 0, "valence_spin_splitting_coefficient_α_eV_Å": 0, "conduction_spin_splitting_meV": 0, "conduction_spin_splitting_coefficient_α_eV_Å": 0}, "ground_state": {"method": "r²SCAN", "program": "dft", "energy_above_hull_meV_per_atom": 0, "magnetic_order": "none"}, "notes_on_the_results": {"notes": ["Without the coupling, the valence edge at Γ has three levels within 190 meV. With it, the second pair of levels there lies 7.1 meV lower than the first, and the third 193 meV lower. The closest fit to one threefold level has a split-off energy of 11 meV. That doesn't count as a value, since unrelated levels can fit so small an energy by chance.", "Without the coupling, the conduction edge isn't a threefold level that lies clear of the other bands, so it gets no split-off energy."]}, "run_times": {"this_property": ["r²SCAN+SOC single point with band energies (5 atoms, 196 k-points, with a search for the band edges over many further k-points): 5 s on 16 vCPUs (AMD EPYC)."]}}